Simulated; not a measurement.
{"material": "Ba₀.₅Ca₀.₅GeO₃/SrHf₀.₅Ti₀.₅O₃ on SrTiO₃(001)", "family": "junctions of perovskite oxides", "design": {"substrate": "SrTiO3", "face": "001", "first": "Ba0.5Ca0.5GeO3", "second": "SrHf0.5Ti0.5O3"}, "junction": "Ba₀.₅Ca₀.₅GeO₃/SrHf₀.₅Ti₀.₅O₃ on SrTiO₃(001)", "structure": "perovskite", "substrate": "SrTiO₃", "face": "(001)", "method": {"program": "dft", "version": "0.2.0 for most permittivities and relaxations of superlattices", "settings": "PAW at 520 eV. Each layer is relaxed in r²SCAN as a strained bulk crystal. Its band edges are those of a dielectric-dependent hybrid, which is PBE0 with its share of exact exchange set once to the inverse of the layer's electronic permittivity in r²SCAN. r²SCAN adds the shifts from a finer k-mesh and from spin–orbit coupling. The potentials at the atoms of an r²SCAN superlattice line up the two layers, whose middles are held while the interfaces relax, and the barriers are the mean of its two interfaces'."}, "check_against_measurements": {"summary": "The barrier for holes was compared with five measured junctions (Schafranek et al., 2011; Treske et al., 2015; Baniecki et al., 2017; Kim et al., 2019; Hoffmann et al., 2026), which are too few for a verdict. Two of the five are photoemission values that their authors think 0.3 and 0.4 eV too small, and two more junctions were left out since laboratories disagree. Its mean error was 0.58 eV in a value, more than the measured values' mean size of 0.34 eV, and 0.43 eV in a change between two junctions, which beats predicting no change (0.73 eV) only through one of the five. Two barriers calculated as 1.1 eV were measured as 0.16 and 0.30 eV, and one calculated as −0.54 eV as 0.15 eV. HSE06, which hadn't been chosen beforehand, did better on the same five, with 0.37 eV in a value and 0.16 eV in a change. The barrier for electrons did worse than predicting no change, with a mean error of 1.2 eV on six junctions, whose values were derived from valence offsets and gaps, or from tunnelling fits that their authors call underestimates (Kim et al., 2017 and 2019; Cho et al., 2021). Alloys and the gaps are unchecked.", "properties": {"barrier for holes": {"bar": "missed, with too few cases, an error in a change of 0.43 eV, against a bar of 0.35 and 0.73 for predicting no change, and an error in a value of 0.58 eV, against a bar of 0.17", "least_change_taken_as_resolved": "0.75 eV"}}, "failed": {"barrier for electrons": "an error in a change of 0.83 eV, against a bar of 0.13 and 0.27 for predicting no change"}}, "warnings": "An alloy is one small ordered cell, the interfaces are undoped, and the atoms don't vibrate. Whether a layer could be grown, or would relax its strain, separate or take another structure, is untested. Each bulk layer keeps a centre of inversion, so a ferroelectric is calculated unpolarised. The superlattice's free planes can polarise. In five junctions with a titanate, barring their moves in the plane changed the r²SCAN line-up by up to 0.05 eV. Relaxed in the DFT code's r²SCAN, eleven alloys' lattice constants lay from 0.1% below to 0.8% above the interpolated ones, so an alloy's strains can be out by that much. Two B cations in equal amounts are in rock-salt order, whose gap may be far from a random alloy's. The layers share an AO plane at one interface and a BO₂ plane at the other, and the barriers are the mean of the two. Those planes leave no charge even where the cations' valences differ, so any electron gas is left out.", "definitions": "The barrier for electrons is the second layer's conduction edge less the first's, and that for holes is the first's valence edge less the second's. Of the four methods, the last is the result, and the only one that the check against measurements speaks of. The substrate only sets the lattice in the plane. Strain is positive under tension, against a lattice that in an alloy is interpolated linearly between calculated ones.", "barriers_from_the_first_layer_into_the_second_eV": {"r²SCAN": {"electrons": 2.116, "holes": 0.303}, "HSE06": {"electrons": 2.467, "holes": 0.167}, "dielectric-dependent hybrid": {"electrons": 2.496, "holes": 0.207}, "that hybrid with spin–orbit coupling": {"electrons": 2.468, "holes": 0.211}}, "calculated_alignment": "straddling (type I)", "layers": [{"material": "Ba₀.₅Ca₀.₅GeO₃", "is_an_ordered_model_of_an_alloy": true, "strains_along_the_cell_vectors_in_the_plane_percent": [2.18, 2.18], "principal_strains_in_the_plane_percent": [2.18, 2.18], "strain_along_the_growth_percent": -2.02, "mean_bonds_A": {"Ge–O": 1.932}, "mean_B_O_B_angles_degrees": {"in the plane": 173.0, "across the plane": 169.1}, "electronic_permittivity_r2scan": 4.8, "share_of_exact_exchange": 0.208, "orbitals_of_the_edges_r2scan": {"valence": {"O 2p": 0.998}, "conduction": {"O 2s": 0.174, "O 2p": 0.292, "Ge 4s": 0.527}}, "gap_eV": {"r²SCAN": 0.906, "HSE06": 1.825, "dielectric-dependent hybrid": 2.13, "that hybrid with spin–orbit coupling": 2.129}, "structure_before_relaxing_A": {"symbols": ["O", "O", "O", "O", "O", "O", "O", "O", "O", "O", "O", "O", "Ge", "Ge", "Ge", "Ge", "Ba", "Ca", "Ba", "Ca"], "cell": [[5.524, 0.0, 0.0], [0.0, 5.524, 0.0], [0.0, 0.0, 7.546593]], "positions": [[1.2429, 1.5191, -0.188671], [4.0049, 1.2429, 0.188671], [1.5191, 4.2811, -0.188671], [4.2811, 4.0049, 0.188671], [0.276191, 0.0, 1.886648], [2.485809, 2.762, 1.886648], [1.2429, 1.5191, 3.961967], [4.0049, 1.2429, 3.584626], [1.5191, 4.2811, 3.961967], [4.2811, 4.0049, 3.584626], [-0.276191, 0.0, 5.659945], [3.038191, 2.762, 5.659945], [0.0, 0.0, 0.0], [2.762, 2.762, 0.0], [0.0, 0.0, 3.773296], [2.762, 2.762, 3.773296], [2.762, 0.0, 1.886648], [0.0, 2.762, 1.886648], [2.762, 0.0, 5.659945], [0.0, 2.762, 5.659945]]}, "structure_after_relaxing_A": {"symbols": ["O", "O", "O", "O", "O", "O", "O", "O", "O", "O", "O", "O", "Ge", "Ge", "Ge", "Ge", "Ba", "Ca", "Ba", "Ca"], "cell": [[5.524, 0.0, 0.0], [0.0, 5.524, 0.0], [0.0, 0.0, 7.490613]], "positions": [[1.3115, 1.450345, 7.348777], [4.190305, 1.428507, 0.001406], [1.333695, 4.095493, 7.489208], [4.2125, 4.073655, 0.141836], [0.073574, 0.161976, 1.872653], [2.597594, 2.689807, 1.872653], [1.3115, 1.450345, 3.887143], [4.190305, 1.428507, 3.743901], [1.333695, 4.095493, 3.746713], [4.2125, 4.073655, 3.603471], [5.450426, -0.161976, 5.61796], [2.926406, 2.834193, 5.61796], [0.0, -0.0, 0.0], [2.762, 2.762, 0.0], [0.0, -0.0, 3.745307], [2.762, 2.762, 3.745307], [2.764129, -0.002204, 1.872653], [0.042094, 2.719789, 1.872653], [2.759871, 0.002204, 5.61796], [-0.042094, 2.804211, 5.61796]]}}, {"material": "SrHf₀.₅Ti₀.₅O₃", "is_an_ordered_model_of_an_alloy": true, "strains_along_the_cell_vectors_in_the_plane_percent": [-2.26, -2.26], "principal_strains_in_the_plane_percent": [-2.26, -2.26], "strain_along_the_growth_percent": 2.23, "mean_bonds_A": {"Hf–O": 2.059, "Ti–O": 1.955}, "mean_B_O_B_angles_degrees": {"in the plane": 158.2, "across the plane": 179.8}, "electronic_permittivity_r2scan": 4.76, "share_of_exact_exchange": 0.21, "orbitals_of_the_edges_r2scan": {"valence": {"O 2p": 0.994}, "conduction": {"O 2p": 0.043, "Hf 5d": 0.229, "Ti 3d": 0.727}}, "gap_eV": {"r²SCAN": 3.325, "HSE06": 4.459, "dielectric-dependent hybrid": 4.833, "that hybrid with spin–orbit coupling": 4.808}, "structure_before_relaxing_A": {"symbols": ["O", "O", "O", "O", "O", "O", "O", "O", "O", "O", "O", "O", "Hf", "Ti", "Ti", "Hf", "Sr", "Sr", "Sr", "Sr"], "cell": [[5.524, 0.0, 0.0], [0.0, 5.524, 0.0], [0.0, 0.0, 8.103617]], "positions": [[1.2429, 1.5191, -0.202594], [4.0049, 1.2429, 0.202594], [1.5191, 4.2811, -0.202594], [4.2811, 4.0049, 0.202594], [0.276195, 0.0, 2.025904], [2.485805, 2.762, 2.025904], [1.5191, 1.2429, 4.254402], [4.2811, 1.5191, 3.849215], [1.2429, 4.0049, 4.254402], [4.0049, 4.2811, 3.849215], [-0.276195, 0.0, 6.077713], [3.038195, 2.762, 6.077713], [0.0, 0.0, 0.0], [2.762, 2.762, 0.0], [0.0, 0.0, 4.051808], [2.762, 2.762, 4.051808], [2.762, 0.0, 2.025904], [0.0, 2.762, 2.025904], [2.762, 0.0, 6.077713], [0.0, 2.762, 6.077713]]}, "structure_after_relaxing_A": {"symbols": ["O", "O", "O", "O", "O", "O", "O", "O", "O", "O", "O", "O", "Hf", "Ti", "Ti", "Hf", "Sr", "Sr", "Sr", "Sr"], "cell": [[5.524, 0.0, 0.0], [0.0, 5.524, 0.0], [0.000555, 0.000209, 8.171319]], "positions": [[1.155874, 1.687784, 8.16817], [3.836402, 1.155307, 0.002528], [1.688153, 4.368902, 8.168791], [4.36868, 3.836425, 0.003149], [0.004418, 0.000261, 2.085526], [2.757859, 2.761844, 2.000134], [1.606958, 1.074529, 4.088809], [4.449876, 1.606798, 4.083132], [1.074679, 3.917411, 4.088187], [3.917597, 4.449679, 4.08251], [5.520136, -5.2e-05, 6.085793], [2.766696, 2.762365, 6.171186], [-0.0, 0.0, -0.0], [2.762, 2.762, -0.0], [0.000277, 0.000104, 4.08566], [2.762277, 2.762104, 4.08566], [2.761443, 8.3e-05, 2.042822], [0.000834, 2.762021, 2.042838], [2.763112, 0.000126, 6.128497], [-0.00028, 2.762187, 6.128481]]}}], "superlattice": {"thicknesses_A": {"Ba₀.₅Ca₀.₅GeO₃": 20.6, "SrHf₀.₅Ti₀.₅O₃": 26.6}, "atoms_held": [1, 3, 6, 8, 11, 14, 17, 20, 23, 26, 29, 31, 34, 36, 39, 42, 45, 48, 51, 53, 56, 59, 63, 66, 70, 73, 76, 79, 82, 85, 89, 92, 95, 98, 102, 105, 108, 111, 115, 118], "structure_before_relaxing_A": {"symbols": ["O", "O", "O", "O", "O", "O", "O", "O", "O", "O", "O", "O", "O", "O", "O", "O", "O", "O", "O", "O", "O", "O", "O", "O", "O", "O", "O", "O", "O", "O", "O", "O", "O", "Ge", "Ge", "Ge", "Ge", "Ge", "Ge", "Ge", "Ge", "Ge", "Ge", "Ge", "Ba", "Ba", "Ba", "Ca", "Ca", "Ca", "Ba", "Ba", "Ca", "Ca", "Ca", "O", "O", "O", "O", "O", "O", "O", "O", "O", "O", "O", "O", "O", "O", "O", "O", "O", "O", "O", "O", "O", "O", "O", "O", "O", "O", "O", "O", "O", "O", "O", "O", "O", "O", "O", "O", "O", "O", "O", "Hf", "Hf", "Hf", "Ti", "Ti", "Ti", "Ti", "Ti", "Ti", "Ti", "Hf", "Hf", "Hf", "Sr", "Sr", "Sr", "Sr", "Sr", "Sr", "Sr", "Sr", "Sr", "Sr", "Sr", "Sr", "Sr"], "cell": [[5.524, 0.0, 0.0], [0.0, 5.524, 0.0], [0.001804, 0.000679, 47.155973]], "positions": [[1.313304, 1.451024, 47.014136], [1.3115, 1.450345, 7.348777], [1.3115, 1.450345, 14.83939], [4.190305, 1.428507, 7.492019], [4.190305, 1.428507, 14.982632], [1.335499, 4.096172, 47.154567], [1.333695, 4.095493, 7.489208], [1.333695, 4.095493, 14.979821], [4.2125, 4.073655, 7.632449], [4.2125, 4.073655, 15.123062], [0.073574, 0.161976, 1.872653], [0.073574, 0.161976, 9.363266], [0.073574, 0.161976, 16.853879], [2.597594, 2.689807, 1.872653], [2.597594, 2.689807, 9.363266], [2.597594, 2.689807, 16.853879], [1.3115, 1.450345, 3.887143], [1.3115, 1.450345, 11.377756], [1.3115, 1.450345, 18.868369], [4.190305, 1.428507, 3.743901], [4.190305, 1.428507, 11.234514], [4.190305, 1.428507, 18.725127], [1.333695, 4.095493, 3.746713], [1.333695, 4.095493, 11.237326], [1.333695, 4.095493, 18.727939], [4.2125, 4.073655, 3.603471], [4.2125, 4.073655, 11.094084], [4.2125, 4.073655, 18.584697], [5.450426, 5.362024, 5.61796], [5.450426, 5.362024, 13.108573], [2.926406, 2.834193, 5.61796], [2.926406, 2.834193, 13.108573], [2.926406, 2.834193, 20.599186], [-0.0, 0.0, -0.0], [5.524, 5.524, 7.490613], [5.524, 5.524, 14.981226], [2.762, 2.762, 7.490613], [2.762, 2.762, 14.981226], [5.524, 5.524, 3.745307], [5.524, 5.524, 11.23592], [5.524, 5.524, 18.726533], [2.762, 2.762, 3.745307], [2.762, 2.762, 11.23592], [2.762, 2.762, 18.726533], [2.764129, 5.521796, 1.872653], [2.764129, 5.521796, 9.363266], [2.764129, 5.521796, 16.853879], [0.042094, 2.719789, 1.872653], [0.042094, 2.719789, 9.363266], [0.042094, 2.719789, 16.853879], [2.759871, 0.002204, 5.61796], [2.759871, 0.002204, 13.108573], [5.481906, 2.804211, 5.61796], [5.481906, 2.804211, 13.108573], [5.481906, 2.804211, 20.599186], [1.155458, 1.687627, 22.638866], [1.156013, 1.687836, 30.810185], [1.156568, 1.688045, 38.981504], [3.836541, 1.155359, 22.644543], [3.837096, 1.155568, 30.815862], [3.837651, 1.155777, 38.987181], [3.836402, 1.155307, 0.002528], [1.687737, 4.368745, 22.639487], [1.688292, 4.368954, 30.810806], [1.688847, 4.369163, 38.982125], [4.368819, 3.836477, 22.645164], [4.369374, 3.836686, 30.816483], [4.369929, 3.836895, 38.987802], [4.36868, 3.836425, 0.003149], [0.004557, 5.524313, 24.727541], [0.005112, 0.000522, 32.89886], [0.005667, 0.000731, 41.070179], [2.757998, 2.761896, 24.642149], [2.758553, 2.762105, 32.813468], [2.759108, 2.762314, 40.984787], [1.607097, 1.074581, 26.730824], [1.607652, 1.07479, 34.902143], [1.608207, 1.074999, 43.073462], [4.450015, 1.60685, 26.725147], [4.45057, 1.607059, 34.896466], [4.451125, 1.607268, 43.067785], [1.074818, 3.917463, 26.730202], [1.075373, 3.917672, 34.901521], [1.075928, 3.917881, 43.07284], [3.917736, 4.449731, 26.724525], [3.918291, 4.44994, 34.895844], [3.918846, 4.450149, 43.067163], [5.51972, 5.523791, 20.556489], [5.520275, 5.524, 28.727808], [5.52083, 5.524209, 36.899127], [5.521385, 5.524418, 45.070446], [2.766835, 2.762417, 28.813201], [2.76739, 2.762626, 36.98452], [2.767945, 2.762835, 45.155839], [5.524139, 5.524052, 22.642015], [5.524694, 5.524261, 30.813334], [5.525249, 5.52447, 38.984653], [2.762139, 2.762052, 22.642015], [2.762694, 2.762261, 30.813334], [2.763249, 2.76247, 38.984653], [2.762, 2.762, -0.0], [5.524416, 5.524156, 26.727675], [5.524971, 5.524365, 34.898994], [5.525526, 5.524574, 43.070313], [2.762416, 2.762156, 26.727675], [2.762971, 2.762365, 34.898994], [2.763526, 2.762574, 43.070313], [2.761582, 5.524135, 24.684837], [2.762137, 5.524344, 32.856156], [2.762692, 5.524553, 41.027475], [0.000973, 2.762073, 24.684853], [0.001528, 2.762282, 32.856172], [0.002083, 2.762491, 41.027491], [2.762696, 5.523969, 20.599193], [2.763251, 5.524178, 28.770512], [2.763806, 5.524387, 36.941831], [2.764361, 5.524596, 45.11315], [5.523859, 2.762239, 28.770496], [5.524414, 2.762448, 36.941815], [5.524969, 2.762657, 45.113134]]}, "structure_after_relaxing_A": {"symbols": ["O", "O", "O", "O", "O", "O", "O", "O", "O", "O", "O", "O", "O", "O", "O", "O", "O", "O", "O", "O", "O", "O", "O", "O", "O", "O", "O", "O", "O", "O", "O", "O", "O", "Ge", "Ge", "Ge", "Ge", "Ge", "Ge", "Ge", "Ge", "Ge", "Ge", "Ge", "Ba", "Ba", "Ba", "Ca", "Ca", "Ca", "Ba", "Ba", "Ca", "Ca", "Ca", "O", "O", "O", "O", "O", "O", "O", "O", "O", "O", "O", "O", "O", "O", "O", "O", "O", "O", "O", "O", "O", "O", "O", "O", "O", "O", "O", "O", "O", "O", "O", "O", "O", "O", "O", "O", "O", "O", "O", "Hf", "Hf", "Hf", "Ti", "Ti", "Ti", "Ti", "Ti", "Ti", "Ti", "Hf", "Hf", "Hf", "Sr", "Sr", "Sr", "Sr", "Sr", "Sr", "Sr", "Sr", "Sr", "Sr", "Sr", "Sr", "Sr"], "cell": [[5.524, 0.0, 0.0], [0.0, 5.524, 0.0], [0.001804, 0.000679, 47.155973]], "positions": [[1.337877, 1.385915, 46.992919], [1.3115, 1.450345, 7.348777], [1.306034, 1.454015, 14.835052], [4.190305, 1.428507, 7.492019], [4.18807, 1.430674, 14.993618], [1.37335, 4.172989, 47.054001], [1.333695, 4.095493, 7.489208], [1.32977, 4.098931, 14.990125], [4.2125, 4.073655, 7.632449], [4.212405, 4.074744, 15.137966], [0.044943, 0.140339, 1.838093], [0.073574, 0.161976, 9.363266], [0.08212, 0.185005, 16.868253], [2.69542, 2.710959, 1.883155], [2.597594, 2.689807, 9.363266], [2.572825, 2.681519, 16.869806], [1.315879, 1.446865, 3.839677], [1.3115, 1.450345, 11.377756], [1.338823, 1.423578, 18.943127], [4.205765, 1.43035, 3.742573], [4.190305, 1.428507, 11.234514], [4.161582, 1.390394, 18.785645], [1.330557, 4.089125, 3.712966], [1.333695, 4.095493, 11.237326], [1.375624, 4.122082, 18.790918], [4.218159, 4.078422, 3.614417], [4.2125, 4.073655, 11.094084], [4.236208, 4.047638, 18.56835], [5.463451, 5.364967, 5.612731], [5.450426, 5.362024, 13.108573], [2.912049, 2.830277, 5.610898], [2.926406, 2.834193, 13.108573], [2.928792, 2.869914, 20.604847], [0.008237, -0.007201, -0.117487], [5.524, 5.524, 7.490613], [5.52518, 5.527078, 14.9877], [2.762, 2.762, 7.490613], [2.757805, 2.760337, 14.993302], [5.524336, 5.517125, 3.718007], [5.524, 5.524, 11.23592], [5.518718, 5.51878, 18.743149], [2.766437, 2.759146, 3.735499], [2.762, 2.762, 11.23592], [2.764607, 2.766153, 18.766235], [2.771727, 5.515965, 1.824794], [2.764129, 5.521796, 9.363266], [2.765927, 5.519673, 16.883588], [0.029382, 2.699803, 1.96116], [0.042094, 2.719789, 9.363266], [0.039624, 2.721662, 16.820941], [2.759679, 0.002786, 5.603349], [2.759871, 0.002204, 13.108573], [5.482698, 2.804131, 5.628554], [5.481906, 2.804211, 13.108573], [5.46079, 2.819253, 20.478942], [1.128312, 1.718279, 22.411822], [1.156013, 1.687836, 30.810185], [1.153889, 1.690849, 38.982008], [3.818572, 1.157562, 22.661637], [3.837096, 1.155568, 30.815862], [3.835444, 1.153565, 38.990585], [4.162691, 1.346681, -0.128732], [1.688098, 4.384613, 22.660443], [1.688292, 4.368954, 30.810806], [1.689931, 4.36938, 38.991136], [4.365136, 3.841367, 22.694433], [4.369374, 3.836686, 30.816483], [4.36965, 3.836358, 39.001929], [4.224949, 4.116882, -0.034019], [0.057362, 5.591144, 24.703264], [0.005112, 0.000522, 32.89886], [0.017521, 0.015474, 41.091556], [2.684342, 2.70714, 24.612568], [2.758553, 2.762105, 32.813468], [2.754543, 2.745411, 40.992623], [1.615636, 1.065476, 26.764829], [1.607652, 1.07479, 34.902143], [1.608656, 1.074559, 43.122016], [4.451027, 1.603748, 26.70559], [4.45057, 1.607059, 34.896466], [4.452096, 1.603039, 43.100018], [1.077522, 3.918052, 26.708004], [1.075373, 3.917672, 34.901521], [1.078263, 3.918318, 43.085385], [3.931732, 4.436504, 26.667598], [3.918291, 4.44994, 34.895844], [3.919482, 4.451897, 43.058727], [5.414608, 5.366714, 20.566786], [5.502925, 5.512383, 28.720344], [5.52083, 5.524209, 36.899127], [5.499313, 5.482066, 45.135777], [2.775039, 2.777046, 28.800616], [2.76739, 2.762626, 36.98452], [2.792056, 2.805389, 45.149622], [5.51719, 5.536986, 22.626949], [5.524694, 5.524261, 30.813334], [5.525189, 5.524988, 38.998145], [2.759147, 2.776356, 22.60454], [2.762694, 2.762261, 30.813334], [2.761731, 2.760383, 38.98346], [2.767346, 2.752658, -0.089831], [5.535457, 5.529608, 26.714871], [5.524971, 5.524365, 34.898994], [5.526534, 5.520633, 43.111329], [2.761291, 2.756414, 26.706393], [2.762971, 2.762365, 34.898994], [2.767338, 2.76304, 43.064183], [2.767763, 5.519956, 24.677224], [2.762137, 5.524344, 32.856156], [2.758745, 5.526866, 41.044034], [0.010399, 2.760725, 24.639967], [0.001528, 2.762282, 32.856172], [0.000977, 2.761763, 41.047556], [2.739393, 5.549117, 20.618276], [2.775504, 5.513166, 28.763115], [2.763806, 5.524387, 36.941831], [2.774699, 5.517673, 45.158062], [5.526701, 2.761728, 28.756512], [5.524414, 2.762448, 36.941815], [5.532462, 2.761542, 45.193408]]}}, "run_times": ["r²SCAN relaxation of a strained layer in the DFT code, 4 runs (20 atoms): 33 to 75 s each on 16 vCPUs (AMD EPYC, Intel Xeon).", "r²SCAN bands and permittivity of a strained layer in the DFT code, 2 runs (20 atoms): 68 to 134 s each on 16 vCPUs (AMD EPYC).", "r²SCAN, HSE06, dielectric-dependent hybrid and spin–orbit levels of a strained layer in the DFT code, 2 runs (20 atoms): 97 to 193 s each on 16 vCPUs (AMD EPYC).", "r²SCAN relaxation of the superlattice (120 atoms): 183 s on 16 vCPUs (AMD EPYC)."]}